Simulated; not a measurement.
{"film": "amorphous In–Ga oxide (In:Ga = 1:5)", "defect": "an oxygen vacancy", "method": "Plane-wave PAW DFT in VASP 6.6.1, with the potentials In_d, Ga_d_GW, Zn, O and H, at 450 eV, in a periodic amorphous cell of about 72 metal atoms, made self-consistent at the one k-point (¼, ¼, ¼). Each run begins with a rough one in PBEsol, which in a charged cell gives a BRMIX warning, as it starts from neutral atoms. Every run is a single point at a structure that r²SCAN relaxed in our DFT code, in a cell that a learned potential had quenched. A defect's structure is a minimum from a search about one site. It needn't be the lowest there, nor its charge the stable one. The cell has one defect for about 100 O, and a uniform background cancels any charge. Its O are matched to the perfect film's by the least movement, which also names any vacant site, and a distance from the defect is from the nearest of that site and its H. r²SCAN and LAK are meta-GGAs, and HSE06 is a screened hybrid. A shift is a core electron's binding energy, as XPS sees it, less its element's mean in the perfect cell. An initial-state shift has no hole, and is that of the depth of r²SCAN's 1s level, for the metals too. A shift with the hole comes from the cost in total energy of taking an electron from one atom's O 1s, In 3d, Ga 2p or Zn 2p shell and out of the cell, while the valence electrons relax, without spin, and the atoms and the other core electrons are held. That cost less the 1s level's depth is set against its mean over eight O, or two atoms of that metal, drawn at random from the perfect cell, and the difference is added to the initial-state shift. A defect's cell is aligned with the perfect one on the levels of the half of the atoms that lie furthest from the defect. The atoms described are any hydroxyl's O, the nearest metal to any H on metal and, where electrons are trapped, the nearby metal or pair of metals whose spheres gain most s electrons in r²SCAN. Beside an H, those must also match the metals that hold the electrons in our DFT code. If that leaves no O or no metal, the most changed one is added, which is that within 4 Å whose 1s level the defect moves most, up or down. In, Ga and Zn count as bonded to O within 2.65, 2.35 and 2.5 Å, and to H within 2.45, 2.2 and 2.25, and H to O within 1.3.", "film's_making": "The film is modelled by 8 cubic, periodic and stoichiometric cells of 180 atoms, with no surface and no hydrogen of their own. A learned potential cooled each from a melt, at 10 K/ps from 1,900 to 700 K, at no pressure. r²SCAN relaxed the cells to zero pressure, though a cube keeps a shear stress of about 1 GPa, and aged them: it put a vacancy (neutral, and +2) or a proton at each O, or a hydride beside each metal atom, relaxed, undid that and relaxed again, and kept any form that was over 0.04 eV lower with no O–O or metal–metal bond. A wider search can still find lower ones. A sputtered or ALD film isn't made so, and its structure may differ.", "known_errors": "An initial-state shift can have the wrong sign beside a defect: in our first 450 or so defects, r²SCAN's hole added 0.4 to 1.0 eV at a hydroxyl, and took 0.3 to 1.0 eV from a metal with trapped electrons, 0.2 ± 0.1 from a hydride's metal and 0.1 ± 0.2 from an O beside a vacancy. Beside a charged defect that was alone, with no free carriers, the shifts would be roughly 0.2 eV higher for each positive charge and lower for each negative one, which can be 100% of them, and that isn't added. The few drawn atoms leave the zero of the shifts with a hole unsure by about 0.04 eV, or 8% of a shift of 0.5 eV. In five defects' cells, a cutoff of 600 eV or four k-points moved r²SCAN's shifts by at most 0.01 eV, or 2% of their mean size. Between gases, such shifts were within about 5% of those of PySCF with all electrons, though each metal had only two or three gases. No larger cell was tried, and no second code has repeated a film.", "lab_check": "Against hydroxyls' measured O 1s shifts in eight crystalline hydroxides and oxyhydroxides, r²SCAN's were 14% (0.16 eV) off on average, mostly too small, which passes our bar of 25%. LAK's and HSE06's were 12% off. In amorphous InGaZnO₄, ZnGa₂O₄ and ZnAl₂O₄, seven separations of O 1s from a metal's line, less the same in that metal's own oxide, were 92% (0.23 eV) off in r²SCAN, which misses that bar, though the sources themselves scatter by 0.1 to 0.3 eV. The shifts of metal–metal bonds in GaSe and InSe had the right sign and were 33% too small, but are too few for a test. No shift at a vacancy or a hydride was checked.", "series": "XPS shifts: oxygen vacancies in amorphous In–Ga oxide (In:Ga = 1:5)", "cell": {"name": "cell 1, site 81", "atoms_with_no_defect": "In12 Ga60 O108", "side_Å": 12.97, "film's_density_g/cm³": 5.5}, "charge": "+2", "metals_about_the_vacant_site_in_the_perfect_film": "InGa3", "atoms_within_4_Å_of_the_defect_or_described_below,_by_their_numbers_in_this_cell,_xyz_in_Å": "the vacant site: 0.00 0.00 0.00; O 104: 0.59 -0.31 1.54; In 6: 1.53 -1.32 -0.19; Ga 23: 0.46 1.53 1.51; O 78: 1.70 0.28 -1.63; Ga 60: 0.33 1.53 -1.81; O 161: -0.38 -2.40 -0.34; O 177: 0.70 2.40 -0.14; O 133: -1.33 1.88 1.49; Ga 45: -2.15 -1.82 0.05; O 175: -0.86 0.50 -2.84; O 101: -2.32 -1.12 1.76; O 118: -2.66 -0.79 -1.48; Ga 54: -0.29 -1.07 3.07; Ga 69: -2.68 0.75 2.30; O 166: 2.16 -2.77 1.12; O 171: -1.82 2.67 -1.83; In 7: -1.62 3.36 0.12; Ga 63: -2.70 0.98 -2.41; O 144: 1.69 2.20 2.73; O 90: 3.44 -0.50 1.86; Ga 61: -0.62 -1.11 -3.76; O 145: 3.51 -1.56 -1.10", "about_this_form": ["The film doesn't go back once this defect is undone, so its changes include a lasting rearrangement."], "atoms": [{"line": "O 1s of atom 177", "is": "the most changed O within 4 Å", "neighbours_(and_how_many_O_each_metal_has)": "Ga at 1.89 Å (4 O), Ga at 1.92 Å (4 O), In at 2.25 Å (5 O), In at 2.53 Å (5 O)", "from_the_defect_Å": 2.51, "in_the_perfect_film": "Ga at 1.94 Å (5 O), Ga at 1.95 Å (5 O), In at 2.19 Å (6 O), In at 2.41 Å (5 O)", "moved_from_there_Å": 0.11, "initial-state_shift_in_r²SCAN_eV": 0.99, "of_which_the_change_from_the_perfect_film_eV": 0.58, "shift_with_the_hole_eV": {"r²SCAN": 0.69, "LAK": 0.7, "HSE06": 0.73}}, {"line": "Ga 2p of atom 60", "is": "the most changed metal within 4 Å", "neighbours": "O at 1.84, 1.85, 1.88 and 1.92 Å; nearest metal Ga at 2.94 Å", "from_the_defect_Å": 2.39, "in_the_perfect_film": "O at 1.87, 1.92, 1.92, 1.95 and 2.07 Å; nearest metal Ga at 3.07 Å", "moved_from_there_Å": 0.34, "initial-state_shift_in_r²SCAN_eV": 0.73, "of_which_the_change_from_the_perfect_film_eV": 0.59, "shift_with_the_hole_eV": {"r²SCAN": 0.68, "LAK": 0.7, "HSE06": 0.73}}], "other_atoms_within_4_Å": {"columns": "the atom (and its neighbours), its distance from the defect in Å, its initial-state shift in r²SCAN, and the change in that from the perfect film, in eV", "rows": ["O 104 (InGa2) 1.68 0.42 0.46", "In 6 (5 O, was 6 O) 2.03 0.66 0.46", "Ga 23 (4 O, was 5 O) 2.20 0.35 0.21", "O 78 (InGa2) 2.37 0.77 0.54", "O 161 (InGa2, was In2Ga2) 2.45 0.75 0.45", "O 133 (InGa2) 2.74 0.24 0.31", "Ga 45 (4 O) 2.82 0.69 0.20", "O 175 (Ga3) 3.00 0.52 0.41", "O 101 (Ga3, was Ga4) 3.12 0.45 -0.21", "O 118 (Ga3) 3.14 0.30 -0.04", "Ga 54 (4 O, was 5 O) 3.27 0.16 0.03", "Ga 69 (6 O) 3.61 -0.36 0.03", "O 166 (In2Ga) 3.69 -0.23 0.11", "O 171 (InGa2) 3.71 1.06 0.44", "In 7 (5 O) 3.73 0.62 0.20", "Ga 63 (5 O) 3.75 0.47 0.27", "O 144 (InGa2, was In2Ga2) 3.89 0.72 0.54", "O 90 (InGa2) 3.94 0.21 0.23", "Ga 61 (4 O) 3.97 0.22 0.05", "O 145 (In2Ga) 3.99 0.00 0.31"]}, "initial-state_shifts_in_r²SCAN_of_the_cell's_107_O": {"mean_change_from_the_perfect_film_of_the_13_within_4_Å_eV": 0.32, "greatest_eV": {"here": 1.06, "at_the_same_sites_in_the_perfect_film": 0.75}, "number_over_+0.8_eV": {"here": 5, "at_the_same_sites_in_the_perfect_film": 0}}, "rough_addition_to_the_shifts_beside_the_defect_if_it_were_alone,_with_no_background_or_free_carriers,_as_a_point_charge_in_the_film's_calculated_static_permittivity_eV": 0.44, "mean_seconds_for_one_hole_on_16_vCPUs,_with_the_last_two_starting_from_r²SCAN's_orbitals": {"the start in PBEsol": 360, "r²SCAN": 558, "LAK": 642, "HSE06": 3459}, "run_times": ["r²SCAN ground state, with core levels and field gradients, in VASP, 2 runs (179 to 180 atoms): 468 to 590 s each on 16 vCPUs (Intel Xeon).", "single points with a core hole in r²SCAN, then LAK, then HSE06, in VASP, 2 runs (179 atoms): 4,868 to 5,174 s each on 16 vCPUs (AMD EPYC).", "LAK ground state, with core levels and field gradients, in VASP (179 atoms): 520 s on 16 vCPUs (Intel Xeon).", "HSE06 ground state, with core levels and field gradients, in VASP (179 atoms): 3,398 s on 16 vCPUs (Intel Xeon)."]}